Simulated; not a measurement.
{"series": "A molecule breaks one of a surface atom's bonds (the etchant: HF; the proton's relay: H₂O; the surface: Si₀.₅Ge₀.₅(100)-(2×1), with one H on each dimer atom; the site: 1; the atom's end groups: F; the atom's bonds to the solid: 3; the kind of bond: one to the solid)", "what_changes": "the bond", "about": "These values are gathered from the members' own records, and the series may have further members that aren't given here. A pair of members is compared in the methods that have both. The methods disagree on it if two put it in opposite orders, each by more than any stated margin, and it's otherwise too close to tell if one is within that margin. Signs are counted likewise. A percentage is null where the mean size is within the margin. Agreement between methods doesn't show that they're right.", "quantities": [{"quantity": "the barrier from the lowest earlier minimum on the surface to the saddle, in eV", "methods_and_checks": ["Plane-wave PAW DFT on slabs in the DFT code, with no zero-point terms. A learned potential proposed the structures, r²SCAN+rVV10 converged them, and any other method is a single point on those. Where 17 saddles from the same search were set against experiments, mostly for small molecules on silicon and metals, r²SCAN+rVV10's energy from the gas was off by 0.38 eV on average (70% of their mean size), and too low in 16. Against seven measured activation energies of eliminations from silanes, halodisilanes and germanes in the gas, r²SCAN+rVV10 with zero-point terms was off by 0.18 eV on average (8%), and missed our mark on the changes between like reactions (0.28 eV off, or about 100% of their mean size). On those molecules ωB97M-V (7%) and CCSD(T) (5%) met our marks. The highest step of one atom's removal didn't predict the measured activation energies of eight whole etches of Si and SiO₂, and missed our mark. Three of those, all by halogens or their atoms, had a stage for which no path to a stable product was found, and the other five were off by 0.8 eV on average (about 80%). RPBE has no dispersion term, so can put a state that dispersion binds, as it does a large adsorbed molecule, far too high. The methods' agreement is therefore also counted without it."], "members": [{"member": "to *Ge (a back bond)", "note": "Its own record lists a doubt.", "r²SCAN+rVV10": 1.57, "HSE06-D3(BJ)": 1.79, "rev-vdW-DF2": 1.53, "RPBE": 1.81, "ωB97M-V": 1.85}, {"member": "to *SiH (a dimer bond)", "note": "Its own record lists a doubt.", "r²SCAN+rVV10": 1.48, "HSE06-D3(BJ)": 1.57, "rev-vdW-DF2": 1.45, "RPBE": 1.77, "ωB97M-V": 1.67}], "agreement": {"margin": 0.03, "all methods but RPBE": {"on_each_member's_sign": {"agree": 2, "disagree": 0}, "on_each_pair's_order": {"agree": 1, "disagree": 0}}, "all methods": {"on_each_member's_sign": {"agree": 2, "disagree": 0}, "on_each_pair's_order": {"agree": 1, "disagree": 0}}, "HSE06-D3(BJ) against r²SCAN+rVV10": {"on_each_member's_sign": {"agree": 2, "disagree": 0}, "on_each_pair's_order": {"agree": 1, "disagree": 0}, "mean_difference": 0.155, "mean_absolute_difference_as_percent_of_the_mean_size": 10.2, "mean_absolute_difference_in_changes_between_members_as_percent_of_their_mean_size": 144.4}, "rev-vdW-DF2 against r²SCAN+rVV10": {"on_each_member's_sign": {"agree": 2, "disagree": 0}, "on_each_pair's_order": {"agree": 1, "disagree": 0}, "mean_difference": -0.035, "mean_absolute_difference_as_percent_of_the_mean_size": 2.3, "mean_absolute_difference_in_changes_between_members_as_percent_of_their_mean_size": 11.1}, "ωB97M-V against r²SCAN+rVV10": {"on_each_member's_sign": {"agree": 2, "disagree": 0}, "on_each_pair's_order": {"agree": 1, "disagree": 0}, "mean_difference": 0.235, "mean_absolute_difference_as_percent_of_the_mean_size": 15.4, "mean_absolute_difference_in_changes_between_members_as_percent_of_their_mean_size": 100.0}, "RPBE against r²SCAN+rVV10": {"on_each_member's_sign": {"agree": 2, "disagree": 0}, "on_each_pair's_order": {"agree": 1, "disagree": 0}, "mean_difference": 0.265, "mean_absolute_difference_as_percent_of_the_mean_size": 17.4, "mean_absolute_difference_in_changes_between_members_as_percent_of_their_mean_size": 55.6}}}, {"quantity": "the largest rise on the whole way from the reactants to the products, any desorption included, in eV", "methods_and_checks": ["Plane-wave PAW DFT on slabs in the DFT code, with no zero-point terms. A learned potential proposed the structures, r²SCAN+rVV10 converged them, and any other method is a single point on those. Where 17 saddles from the same search were set against experiments, mostly for small molecules on silicon and metals, r²SCAN+rVV10's energy from the gas was off by 0.38 eV on average (70% of their mean size), and too low in 16. Against seven measured activation energies of eliminations from silanes, halodisilanes and germanes in the gas, r²SCAN+rVV10 with zero-point terms was off by 0.18 eV on average (8%), and missed our mark on the changes between like reactions (0.28 eV off, or about 100% of their mean size). On those molecules ωB97M-V (7%) and CCSD(T) (5%) met our marks. The highest step of one atom's removal didn't predict the measured activation energies of eight whole etches of Si and SiO₂, and missed our mark. Three of those, all by halogens or their atoms, had a stage for which no path to a stable product was found, and the other five were off by 0.8 eV on average (about 80%). RPBE has no dispersion term, so can put a state that dispersion binds, as it does a large adsorbed molecule, far too high. The methods' agreement is therefore also counted without it."], "members": [{"member": "to *Ge (a back bond)", "note": "Its own record lists a doubt.", "r²SCAN+rVV10": 1.57, "HSE06-D3(BJ)": 1.79, "rev-vdW-DF2": 1.53, "RPBE": 1.81, "ωB97M-V": 1.85}, {"member": "to *SiH (a dimer bond)", "note": "Its own record lists a doubt.", "r²SCAN+rVV10": 1.48, "HSE06-D3(BJ)": 1.57, "rev-vdW-DF2": 1.45, "RPBE": 1.77, "ωB97M-V": 1.67}], "agreement": {"margin": 0.03, "all methods but RPBE": {"on_each_member's_sign": {"agree": 2, "disagree": 0}, "on_each_pair's_order": {"agree": 1, "disagree": 0}}, "all methods": {"on_each_member's_sign": {"agree": 2, "disagree": 0}, "on_each_pair's_order": {"agree": 1, "disagree": 0}}, "HSE06-D3(BJ) against r²SCAN+rVV10": {"on_each_member's_sign": {"agree": 2, "disagree": 0}, "on_each_pair's_order": {"agree": 1, "disagree": 0}, "mean_difference": 0.155, "mean_absolute_difference_as_percent_of_the_mean_size": 10.2, "mean_absolute_difference_in_changes_between_members_as_percent_of_their_mean_size": 144.4}, "rev-vdW-DF2 against r²SCAN+rVV10": {"on_each_member's_sign": {"agree": 2, "disagree": 0}, "on_each_pair's_order": {"agree": 1, "disagree": 0}, "mean_difference": -0.035, "mean_absolute_difference_as_percent_of_the_mean_size": 2.3, "mean_absolute_difference_in_changes_between_members_as_percent_of_their_mean_size": 11.1}, "ωB97M-V against r²SCAN+rVV10": {"on_each_member's_sign": {"agree": 2, "disagree": 0}, "on_each_pair's_order": {"agree": 1, "disagree": 0}, "mean_difference": 0.235, "mean_absolute_difference_as_percent_of_the_mean_size": 15.4, "mean_absolute_difference_in_changes_between_members_as_percent_of_their_mean_size": 100.0}, "RPBE against r²SCAN+rVV10": {"on_each_member's_sign": {"agree": 2, "disagree": 0}, "on_each_pair's_order": {"agree": 1, "disagree": 0}, "mean_difference": 0.265, "mean_absolute_difference_as_percent_of_the_mean_size": 17.4, "mean_absolute_difference_in_changes_between_members_as_percent_of_their_mean_size": 55.6}}}, {"quantity": "the saddle's energy from the gas, in eV", "methods_and_checks": ["Plane-wave PAW DFT on slabs in the DFT code, with no zero-point terms. A learned potential proposed the structures, r²SCAN+rVV10 converged them, and any other method is a single point on those. Where 17 saddles from the same search were set against experiments, mostly for small molecules on silicon and metals, r²SCAN+rVV10's energy from the gas was off by 0.38 eV on average (70% of their mean size), and too low in 16. Against seven measured activation energies of eliminations from silanes, halodisilanes and germanes in the gas, r²SCAN+rVV10 with zero-point terms was off by 0.18 eV on average (8%), and missed our mark on the changes between like reactions (0.28 eV off, or about 100% of their mean size). On those molecules ωB97M-V (7%) and CCSD(T) (5%) met our marks. The highest step of one atom's removal didn't predict the measured activation energies of eight whole etches of Si and SiO₂, and missed our mark. Three of those, all by halogens or their atoms, had a stage for which no path to a stable product was found, and the other five were off by 0.8 eV on average (about 80%). RPBE has no dispersion term, so can put a state that dispersion binds, as it does a large adsorbed molecule, far too high. The methods' agreement is therefore also counted without it."], "members": [{"member": "to *Ge (a back bond)", "note": "Its own record lists a doubt.", "r²SCAN+rVV10": 0.51, "HSE06-D3(BJ)": 0.84, "rev-vdW-DF2": 0.56, "RPBE": 1.39, "ωB97M-V": 0.86}, {"member": "to *SiH (a dimer bond)", "note": "Its own record lists a doubt.", "r²SCAN+rVV10": 0.48, "HSE06-D3(BJ)": 0.68, "rev-vdW-DF2": 0.54, "RPBE": 1.35, "ωB97M-V": 0.75}], "agreement": {"margin": 0.03, "all methods but RPBE": {"on_each_member's_sign": {"agree": 2, "disagree": 0}, "on_each_pair's_order": {"agree": 0, "disagree": 0, "too_close_to_tell": 1}}, "all methods": {"on_each_member's_sign": {"agree": 2, "disagree": 0}, "on_each_pair's_order": {"agree": 0, "disagree": 0, "too_close_to_tell": 1}}, "HSE06-D3(BJ) against r²SCAN+rVV10": {"on_each_member's_sign": {"agree": 2, "disagree": 0}, "on_each_pair's_order": {"agree": 0, "disagree": 0, "too_close_to_tell": 1}, "mean_difference": 0.265, "mean_absolute_difference_as_percent_of_the_mean_size": 53.5, "mean_absolute_difference_in_changes_between_members_as_percent_of_their_mean_size": 433.3}, "rev-vdW-DF2 against r²SCAN+rVV10": {"on_each_member's_sign": {"agree": 2, "disagree": 0}, "on_each_pair's_order": {"agree": 0, "disagree": 0, "too_close_to_tell": 1}, "mean_difference": 0.055, "mean_absolute_difference_as_percent_of_the_mean_size": 11.1, "mean_absolute_difference_in_changes_between_members_as_percent_of_their_mean_size": 33.3}, "ωB97M-V against r²SCAN+rVV10": {"on_each_member's_sign": {"agree": 2, "disagree": 0}, "on_each_pair's_order": {"agree": 0, "disagree": 0, "too_close_to_tell": 1}, "mean_difference": 0.31, "mean_absolute_difference_as_percent_of_the_mean_size": 62.6, "mean_absolute_difference_in_changes_between_members_as_percent_of_their_mean_size": 266.7}, "RPBE against r²SCAN+rVV10": {"on_each_member's_sign": {"agree": 2, "disagree": 0}, "on_each_pair's_order": {"agree": 0, "disagree": 0, "too_close_to_tell": 1}, "mean_difference": 0.875, "mean_absolute_difference_as_percent_of_the_mean_size": 176.8, "mean_absolute_difference_in_changes_between_members_as_percent_of_their_mean_size": 33.3}}}, {"quantity": "the adsorption energy, in eV", "methods_and_checks": ["Plane-wave PAW DFT on slabs in the DFT code, with no zero-point terms. A learned potential proposed the structures, r²SCAN+rVV10 converged them, and any other method is a single point on those. Where 17 saddles from the same search were set against experiments, mostly for small molecules on silicon and metals, r²SCAN+rVV10's energy from the gas was off by 0.38 eV on average (70% of their mean size), and too low in 16. Against seven measured activation energies of eliminations from silanes, halodisilanes and germanes in the gas, r²SCAN+rVV10 with zero-point terms was off by 0.18 eV on average (8%), and missed our mark on the changes between like reactions (0.28 eV off, or about 100% of their mean size). On those molecules ωB97M-V (7%) and CCSD(T) (5%) met our marks. The highest step of one atom's removal didn't predict the measured activation energies of eight whole etches of Si and SiO₂, and missed our mark. Three of those, all by halogens or their atoms, had a stage for which no path to a stable product was found, and the other five were off by 0.8 eV on average (about 80%). RPBE has no dispersion term, so can put a state that dispersion binds, as it does a large adsorbed molecule, far too high. The methods' agreement is therefore also counted without it."], "members": [{"member": "to *Ge (a back bond)", "note": "Its own record lists a doubt.", "r²SCAN+rVV10": -1.06, "HSE06-D3(BJ)": -0.95, "rev-vdW-DF2": -0.97, "RPBE": -0.42, "ωB97M-V": -1.0}, {"member": "to *SiH (a dimer bond)", "note": "Its own record lists a doubt.", "r²SCAN+rVV10": -1.0, "HSE06-D3(BJ)": -0.89, "rev-vdW-DF2": -0.91, "RPBE": -0.42, "ωB97M-V": -0.92}], "agreement": {"margin": 0.03, "all methods but RPBE": {"on_each_member's_sign": {"agree": 2, "disagree": 0}, "on_each_pair's_order": {"agree": 1, "disagree": 0}}, "all methods": {"on_each_member's_sign": {"agree": 2, "disagree": 0}, "on_each_pair's_order": {"agree": 0, "disagree": 0, "too_close_to_tell": 1}}, "HSE06-D3(BJ) against r²SCAN+rVV10": {"on_each_member's_sign": {"agree": 2, "disagree": 0}, "on_each_pair's_order": {"agree": 1, "disagree": 0}, "mean_difference": 0.11, "mean_absolute_difference_as_percent_of_the_mean_size": 10.7, "mean_absolute_difference_in_changes_between_members_as_percent_of_their_mean_size": 0.0}, "rev-vdW-DF2 against r²SCAN+rVV10": {"on_each_member's_sign": {"agree": 2, "disagree": 0}, "on_each_pair's_order": {"agree": 1, "disagree": 0}, "mean_difference": 0.09, "mean_absolute_difference_as_percent_of_the_mean_size": 8.7, "mean_absolute_difference_in_changes_between_members_as_percent_of_their_mean_size": 0.0}, "ωB97M-V against r²SCAN+rVV10": {"on_each_member's_sign": {"agree": 2, "disagree": 0}, "on_each_pair's_order": {"agree": 1, "disagree": 0}, "mean_difference": 0.07, "mean_absolute_difference_as_percent_of_the_mean_size": 6.8, "mean_absolute_difference_in_changes_between_members_as_percent_of_their_mean_size": 33.3}, "RPBE against r²SCAN+rVV10": {"on_each_member's_sign": {"agree": 2, "disagree": 0}, "on_each_pair's_order": {"agree": 0, "disagree": 0, "too_close_to_tell": 1}, "mean_difference": 0.61, "mean_absolute_difference_as_percent_of_the_mean_size": 59.2, "mean_absolute_difference_in_changes_between_members_as_percent_of_their_mean_size": 100.0}}}, {"quantity": "the reaction energy, in eV", "methods_and_checks": ["Plane-wave PAW DFT on slabs in the DFT code, with no zero-point terms. A learned potential proposed the structures, r²SCAN+rVV10 converged them, and any other method is a single point on those. Where 17 saddles from the same search were set against experiments, mostly for small molecules on silicon and metals, r²SCAN+rVV10's energy from the gas was off by 0.38 eV on average (70% of their mean size), and too low in 16. Against seven measured activation energies of eliminations from silanes, halodisilanes and germanes in the gas, r²SCAN+rVV10 with zero-point terms was off by 0.18 eV on average (8%), and missed our mark on the changes between like reactions (0.28 eV off, or about 100% of their mean size). On those molecules ωB97M-V (7%) and CCSD(T) (5%) met our marks. The highest step of one atom's removal didn't predict the measured activation energies of eight whole etches of Si and SiO₂, and missed our mark. Three of those, all by halogens or their atoms, had a stage for which no path to a stable product was found, and the other five were off by 0.8 eV on average (about 80%). RPBE has no dispersion term, so can put a state that dispersion binds, as it does a large adsorbed molecule, far too high. The methods' agreement is therefore also counted without it."], "members": [{"member": "to *Ge (a back bond)", "note": "Its own record lists a doubt.", "r²SCAN+rVV10": -0.07, "HSE06-D3(BJ)": 0.16, "rev-vdW-DF2": 0.02, "RPBE": 0.35, "ωB97M-V": -0.02}, {"member": "to *SiH (a dimer bond)", "note": "Its own record lists a doubt.", "r²SCAN+rVV10": -0.82, "HSE06-D3(BJ)": -0.62, "rev-vdW-DF2": -0.69, "RPBE": -0.28, "ωB97M-V": -0.85}], "agreement": {"margin": 0.03, "all methods but RPBE": {"on_each_member's_sign": {"agree": 1, "disagree": 1}, "on_each_pair's_order": {"agree": 1, "disagree": 0}}, "all methods": {"on_each_member's_sign": {"agree": 1, "disagree": 1}, "on_each_pair's_order": {"agree": 1, "disagree": 0}}, "HSE06-D3(BJ) against r²SCAN+rVV10": {"on_each_member's_sign": {"agree": 1, "disagree": 1}, "on_each_pair's_order": {"agree": 1, "disagree": 0}, "mean_difference": 0.215, "mean_absolute_difference_as_percent_of_the_mean_size": 48.3, "mean_absolute_difference_in_changes_between_members_as_percent_of_their_mean_size": 4.0}, "rev-vdW-DF2 against r²SCAN+rVV10": {"on_each_member's_sign": {"agree": 1, "disagree": 0, "too_close_to_tell": 1}, "on_each_pair's_order": {"agree": 1, "disagree": 0}, "mean_difference": 0.11, "mean_absolute_difference_as_percent_of_the_mean_size": 24.7, "mean_absolute_difference_in_changes_between_members_as_percent_of_their_mean_size": 5.3}, "ωB97M-V against r²SCAN+rVV10": {"on_each_member's_sign": {"agree": 1, "disagree": 0, "too_close_to_tell": 1}, "on_each_pair's_order": {"agree": 1, "disagree": 0}, "mean_difference": 0.01, "mean_absolute_difference_as_percent_of_the_mean_size": 9.0, "mean_absolute_difference_in_changes_between_members_as_percent_of_their_mean_size": 10.7}, "RPBE against r²SCAN+rVV10": {"on_each_member's_sign": {"agree": 1, "disagree": 1}, "on_each_pair's_order": {"agree": 1, "disagree": 0}, "mean_difference": 0.48, "mean_absolute_difference_as_percent_of_the_mean_size": 107.9, "mean_absolute_difference_in_changes_between_members_as_percent_of_their_mean_size": 16.0}}}]}